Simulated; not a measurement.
{"material": "amorphous Si₆₁B₃₉ at 2.450 g/cm³", "nominal_atomic_percent": {"B": 39.0, "Si": 61.0}, "how_its_cells_were_made": "Learned potentials (NEPs) cooled 6 melts of about 100 atoms (starting temperature 2400 to 2600 K) at 5.2 to 5.8 K/ps, at the stated density. Of several coolings of each, the amorphous one of lowest energy was annealed by the learned potential PET-MAD. The amorphous ones were 6 from NEP89. VASP, in r²SCAN+rVV10 without spin, then relaxed each glass's atoms at 0 K. Springs hindered gas molecules from forming while it was hot. The density is an input. So fast a quench leaves far more dangling bonds than a real film has, and the composition may really crystallise or unmix.", "cell": "Number 1 of 6. One cell's values scatter about the glass's.", "atoms_in_the_cell": {"B": 38, "Si": 60}, "structure": {"method": "A learned potential's quench, last relaxed in r²SCAN+rVV10 by our DFT code.", "cubic_cell_side_angstrom": 11.241, "positions_angstrom": {"B": [[0.08, 0.03, 6.89], [0.88, 5.2, 10.05], [7.72, 5.76, 4.12], [5.6, 6.42, 2.23], [7.92, 7.16, 8.52], [1.04, 7.88, 0.05], [3.59, 6.73, 4.51], [10.43, 5.74, 10.36], [4.94, 7.32, 3.62], [10.9, 1.56, 7.64], [6.07, 1.47, 7.08], [11.07, 4.26, 11.22], [0.97, 11.13, 9.76], [0.43, 6.94, 9.93], [1.16, 2.37, 8.21], [0.12, 1.48, 9.42], [10.73, 0.06, 8.62], [0.29, 0.43, 3.24], [6.77, 6.96, 3.33], [4.93, 3.57, 4.19], [5.01, 9.97, 1.35], [3.7, 3.03, 5.31], [2.7, 5.03, 1.89], [0.14, 8.7, 3.15], [1.93, 1.33, 9.47], [10.53, 7.34, 11.22], [7.96, 7.85, 6.87], [6.69, 8.99, 6.54], [9.15, 8.34, 8.03], [2.54, 1.32, 7.77], [8.39, 9.58, 7.06], [6.4, 7.44, 7.63], [1.15, 1.48, 6.66], [5.02, 2.69, 2.68], [2.49, 11.06, 8.67], [1.91, 11.15, 6.9], [2.01, 6.48, 10.52], [4.42, 1.93, 4.16]], "Si": [[1.78, 4.22, 0.39], [5.0, 2.98, 10.13], [5.66, 10.78, 6.95], [1.58, 10.06, 3.51], [2.99, 7.71, 6.13], [4.41, 8.15, 1.85], [6.12, 8.65, 4.58], [8.72, 10.17, 1.42], [8.89, 6.67, 5.46], [6.64, 1.94, 8.89], [10.97, 10.32, 1.92], [8.27, 3.44, 9.56], [4.53, 4.7, 2.43], [9.03, 10.29, 8.97], [6.69, 4.16, 11.17], [9.56, 2.62, 6.42], [1.15, 2.15, 2.99], [4.66, 11.19, 4.77], [4.27, 10.12, 8.79], [10.14, 5.5, 1.24], [10.15, 2.54, 10.67], [7.37, 0.2, 10.15], [10.45, 3.43, 3.62], [5.69, 9.94, 10.67], [4.11, 4.42, 8.49], [2.95, 2.33, 10.89], [1.63, 4.37, 8.37], [5.76, 5.45, 7.14], [7.58, 1.19, 3.64], [9.96, 5.02, 6.75], [6.62, 4.46, 5.16], [6.97, 7.96, 10.21], [3.26, 1.75, 1.92], [8.51, 1.2, 0.69], [0.89, 9.88, 8.13], [4.14, 5.03, 5.39], [9.88, 0.99, 4.23], [9.09, 8.74, 10.85], [11.13, 7.77, 8.16], [9.03, 5.52, 8.91], [4.41, 7.89, 8.07], [7.98, 8.67, 3.11], [6.19, 10.52, 2.99], [3.05, 10.63, 1.67], [0.26, 7.23, 1.95], [8.53, 4.55, 2.75], [0.57, 4.81, 4.99], [9.79, 10.44, 5.83], [1.25, 9.98, 0.18], [9.93, 8.56, 4.46], [5.81, 6.36, 0.18], [1.13, 6.19, 6.89], [7.04, 2.77, 1.89], [2.55, 6.93, 1.2], [3.91, 6.41, 9.83], [1.72, 2.74, 5.17], [4.22, 2.27, 7.11], [2.07, 5.91, 3.52], [2.75, 10.01, 5.5], [7.3, 2.27, 5.78]]}}, "density": {"method": "It's an input.", "g_per_cm3": 2.45}, "pressure": {"method": "The static pressure at that density, in r²SCAN+rVV10 by our DFT code.", "known_error": "It was within 1.5 GPa of VASP's in 19 films. It depends on the quench, and isn't a prediction of a deposited film's stress.", "gpa": -0.5}, "thermal_conductivity": {"method": "Calculated by the harmonic theory of Allen and Feldman, in r²SCAN+rVV10 without spin, by our plane-wave PAW DFT code. That relaxed the cell's atoms again at its volume, to 0.003 eV/Å, and found its force constants by perturbation theory, at 500 eV and the k-point (¼, ¼, ¼). They were interpolated to 4×4×4 wavevectors. The long-ranged forces of the Born charges are left out in this cell, where the filled and empty levels at that k-point, which may be a defect's, lie within 0.5 eV, and the levels there are smeared by 0.05 eV. A mode's diffusivity sums its couplings to the others by the heat flux, and we gave that sum's delta function a Gaussian's standard deviation of 1.3 meV, which is four spacings of the lower half of the modes. The modes have Bose–Einstein statistics, and the structure is frozen at every temperature. Anharmonicity, the long free paths of sound waves, any electrons' heat and a film's interfaces are left out.", "known_error": "It failed its check, and can read far too low. For 17 films of silicon nitride, silicon and carbon at room temperature, it gave a median 0.7 of the measured value, and 0.4 to 1.0 for eight in ten. It told them apart no better than one constant does. Hydrogenated silicon came out at a third of the measured value, and a bulk diamond-like carbon at under a tenth. Three carbon films read 0.8 to 1.5 at room temperature, and 0.4 to 0.9 at 100 K.", "cautions": ["Some of these results are doubtful; see the notes after them."], "at_300_k_w_per_m_k": 0.759, "along_x_y_and_z_at_300_k_w_per_m_k": [0.748, 0.814, 0.716], "by_temperature_w_per_m_k": {"100 K": 0.42, "150 K": 0.576, "200 K": 0.668, "250 K": 0.724, "300 K": 0.759, "400 K": 0.799, "500 K": 0.82, "600 K": 0.831}, "notes_on_the_results": {"cautions": ["In this cell, halving or doubling the Gaussian changes the value at 100 K by 17%.", "It had an imaginary mode of 33.3 cm⁻¹ at Γ, and was pushed along that and relaxed again."]}}, "run_times": ["r²SCAN+rVV10 relaxation, perturbation theory and Allen–Feldman sums in our DFT code (98 atoms): 964 s on 16 vCPUs (AMD EPYC)."]}